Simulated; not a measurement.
{"formula": "Na2In2SiS6", "space_group": "Cc", "property": "the gap and the moments in a hybrid functional", "method": {"name": "a hybrid functional, starting from the crystal as relaxed in r²SCAN", "program": "dft", "settings": {"hybrid": "PBE0"}, "run_in": "PBE0", "as_run": ["The DFT code calculated the crystal as relaxed in r²SCAN, with no atom moved, in PBE0, which has 25% exact exchange at every range, with the rest of exchange and correlation from PBE."], "in_general": "Bands and any moments are made self-consistent in the hybrid from the ground state's magnetic order, with atoms held and without spin–orbit coupling. The less a crystal screens, the more exact exchange it needs. In our tests against 125 nonmagnetic solids' measured gaps, HSE06 was mostly nearer where PBE0 gave under 5 eV, which averaged 0.5 too wide. PBE0 was nearer above. Beyond 6.5 eV both fell short. The DFT code gives the levels and the moments, and our own scripts find the band edges among them."}, "notes": ["The DFT code calculated the crystal as relaxed in r²SCAN, with no atom moved, in PBE0, which has 25% exact exchange at every range, with the rest of exchange and correlation from PBE."], "values": {"band_gap_by_PBE0_in_eV": 4.16}, "structure": {"cell": {"a": 12.023, "b": 7.901, "c": 12.318, "beta": 108.26}, "sites": [["Na", "4a", 0, 0.0718, 0], ["Na", "4a", 0.2199, 0.2915, 0.6811], ["In", "4a", 0.0433, 0.4116, 0.3175], ["In", "4a", 0.3606, 0.0524, 0.0157], ["Si", "4a", 0.2978, 0.2176, 0.2592], ["S", "4a", 0.0235, 0.279, 0.4901], ["S", "4a", 0.2235, 0.0071, 0.3188], ["S", "4a", 0.2243, 0.2354, 0.079], ["S", "4a", 0.256, 0.4432, 0.3359], ["S", "4a", 0.421, 0.2045, 0.6333], ["S", "4a", 0.4841, 0.2181, 0.3083]], "relaxed_in": "r²SCAN", "starting_structure": "a measured one from the Crystallography Open Database"}, "notes_on_the_results": {"notes": ["Band gap (PBE0): 4.16 eV, direct, at Γ. r²SCAN's own gap is 2.85 eV, and direct."]}, "run_times": {"this_calculation": ["PBE0 single point with band energies (22 atoms, 24 k-points, bands at 2 k-points): 39 s on 32 vCPUs (AMD EPYC)."]}}